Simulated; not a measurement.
{"formula": "K2AcPuO6", "space_group": "P2_1/c", "property": "altermagnetism and spin splitting", "method": {"name": "r²SCAN+U (U = 1 eV on Pu)", "program": "dft", "known_error": "Its classing of a given order agreed with a second analysis for all 137 antiferromagnets in our tests, so it is as sure as the calculated order and structure."}, "notes": ["In the calculated order, spins are opposed in half of the Pu–Pu pairs at 6.23 Å and in all at 8.82 Å. The real crystal's pattern can be another.", "The values leave out spin–orbit coupling.", "The remaining notes are on the crystal's structure and ground state.", "The moments on plutonium are the spins alone, without the orbital moment, which opposes the spin and is usually as large or larger. The real moments on plutonium, and their order, may be quite different, or they may vanish.", "With spin–orbit coupling a gap in r²SCAN+U is usually too narrow, so it needn't be nearer the real one than the gap without.", "r²SCAN+U can choose the wrong magnetic order, or give one to a crystal that really has none."], "caution": "The crystal's structure or ground state is in some doubt; see the notes after the results.", "structure": {"cell": {"a": 6.232, "b": 6.235, "c": 10.784, "beta": 125.13}, "sites": [["K", "4e", 0.2536, 0.0186, 0.7505], ["Ac", "2a", 0, 0, 0], ["Pu", "2d", 0.5, 0, 0.5], ["O", "4e", 0.2185, 0.0113, 0.2764], ["O", "4e", 0.2757, 0.6945, 0.029], ["O", "4e", 0.3392, 0.2447, 0.0308]], "relaxed_in": "r²SCAN+U (U = 1 eV on Pu)", "starting_structure": "a calculated one from the Alexandria database"}, "values": {"is_altermagnet": false, "largest_spin_moment_within_a_sphere_μB": 1.28, "best_other_order_less_best_altermagnet_meV_per_magnetic_atom": -4.1}, "ground_state": {"method": "r²SCAN+U", "program": "dft", "energy_above_hull_meV_per_atom": 15, "magnetic_order": "antiferromagnetic"}, "notes_on_the_results": {"notes": ["It isn't an altermagnet, since a translation takes one spin's atoms to the other's, which makes the two spins' bands the same at every k-point. Of the orders that were searched, the best altermagnet lies 4.1 meV per Pu higher. That compares the best order of each sort on the structure and k-points of the search's rougher runs, and so leaves out what each gains by relaxing.", "The remaining notes are on the crystal's structure and ground state.", "The ground state's band edges weren't searched for again with spin–orbit coupling, so its gap with that may be too wide."]}}